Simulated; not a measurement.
{"formula": "SrVF5", "space_group": "P2_1/c", "property": "relaxed structure and formation energy", "method": {"name": "r²SCAN+U (U = 1 eV on V)", "program": "dft", "known_error": "On oxides and halides with a U in our tests, it missed measured formation enthalpies by 0.03 eV per atom and volumes by 1% on average. Its competing phases and elements may have used any of our builds. Put on one zero, their energies agreed within 0.13 meV per atom in nine of ten, but about one magnetic run in fifty ended in another state."}, "notes": ["A learned potential took the relaxation's first steps, and DFT finished it. No distortion of lower symmetry was looked for, except any that an order of spins or orbitals brings, so the crystal may be unstable against one.", "The hull is built from a list of measured and predicted phases of these elements, in the same method. Most of those were relaxed by a learned potential and then loosely by DFT, which in a few left the potential's cell as it was.", "The energies of the metals with a U, and of O₂, F₂ and Cl₂, each have a shift that is fitted to measured formation enthalpies.", "In our tests on fluorides of Cr and Co, the method favoured the metal's higher valence by about 0.2 eV per metal atom, which bears on the energy above the hull.", "A label such as Sr1 counts that element's sites, in the structure's order.", "The formation energy is relative to fcc Sr (ferromagnetic in r²SCAN, unlike the real metal; the moments lower that metal by about 8 meV per Sr atom), V's fitted energy and F₂'s fitted energy.", "Our list of phases has no other structure of this formula, so none was compared.", "In our tests on five chlorides and bromides, the gap in r²SCAN with a U was up to 1.5 eV too narrow. We have tested no fluoride, whose gap may be several eV too narrow.", "r²SCAN+U can choose the wrong magnetic order, or give one to a crystal that really has none."], "caution": "Some of these results are doubtful; see the notes after them.", "values": {"formation_energy_eV_per_atom": -3.672, "energy_above_hull_meV_per_atom": 0, "band_gap_eV": 1.82, "gap_is_direct": true, "least_direct_gap_eV": 1.82, "density_g_per_cm3": 4.14, "volume_Å3_per_atom": 13.4, "magnetic_order": "antiferromagnetic", "kind_of_order_is_decided_in_this_method": false, "net_moment_μB_per_formula_unit": 0.0, "dimensions_of_bonding": 3, "is_polar": false, "nearest_neighbours_Å": {"V–F": 1.88, "Sr–F": 2.45}, "neighbours": {"Sr1": "9 F at 2.45 to 2.87 Å [1 more F at 3.09 Å]", "Sr2": "10 F at 2.48 to 3.06 Å", "V1 and V2": "6 F at 1.88 to 2.04 Å [VF₆ octahedron, angles 79 to 109°]", "F1, F4, F6, F7 and F8": "1 V at 1.89 to 1.97 Å and 2 Sr at 2.45 to 2.59 Å", "F2": "1 V at 1.94 Å and 3 Sr (1 at 2.58, 1 at 2.70 and 1 at 3.06 Å)", "F3": "1 V at 1.91 Å and 3 Sr (1 at 2.54, 1 at 2.87 and 1 at 2.92 Å)", "F5": "2 V at 1.92 and 2.04 Å (135° apart)", "F9": "1 V at 1.88 Å and 2 Sr at 2.57 and 2.86 Å", "F10": "2 V at 1.99 and 2.00 Å (153° apart) and 1 Sr at 2.74 Å"}, "shortest_distances_of_other_pairs_Å": {"Sr–V": 3.52, "V–V": 3.66}, "lowest_mixture_of_other_formulas": [{"formula": "Sr2VF7", "space_group": "P2_1/c", "share_of_atoms": 0.714, "formation_energy_eV_per_atom": -3.856, "structure_is_by_analogy": true}, {"formula": "VF3", "space_group": "R-3c", "share_of_atoms": 0.286, "formation_energy_eV_per_atom": -3.192}], "energy_above_that_mixture_meV_per_atom": -5}, "measured": ["Measured at an unlisted temperature: a = 7.072 Å, b = 7.271 Å, c = 14.714 Å and β = 94.96° (Graulich and Babel, Zeitschrift für anorganische und allgemeine Chemie 629, 1223, 2003; COD 1534687). The relaxed volume is 0.5% smaller. In the measured cell, the relaxed fractional coordinates put every atom within 0.08 Å of its measured place.", "Measured: volume 13.46 Å³/atom (diffraction)."], "structure": {"cell": {"a": 7.061, "b": 7.251, "c": 14.702, "beta": 94.73}, "sites": [["Sr", "4e", 0.001, 0.1576, 0.138], ["Sr", "4e", 0.3087, 0.1612, 0.4156], ["V", "4e", 0.1897, 0.6846, 0.1256], ["V", "4e", 0.4934, 0.6193, 0.3369], ["F", "4e", -0.0048, 0.0099, 0.6069], ["F", "4e", 0.0284, 0.6876, 0.7059], ["F", "4e", 0.0454, 0.6742, 0.5349], ["F", "4e", 0.3032, 0.5049, 0.4059], ["F", "4e", 0.3021, 0.5538, 0.2305], ["F", "4e", 0.3135, 0.1603, 0.2438], ["F", "4e", 0.3115, 0.1946, 0.0683], ["F", "4e", 0.3477, 0.5782, 0.0417], ["F", "4e", 0.3557, 0.6623, 0.8495], ["F", "4e", 0.4029, 0.6351, 0.6485]], "relaxed_in": "r²SCAN+U (U = 1 eV on V)", "before_relaxation": {"source": "a measured one from the Crystallography Open Database", "space_group": "P2_1/c", "cell": {"a": 7.072, "b": 7.271, "c": 14.714, "beta": 94.96}, "sites": [["Sr", "4e", 0.0021, 0.1557, 0.1368], ["Sr", "4e", 0.3094, 0.1568, 0.4145], ["V", "4e", 0.1895, 0.684, 0.1258], ["V", "4e", 0.4936, 0.6192, 0.3374], ["F", "4e", 0.0002, 0.0099, 0.6084], ["F", "4e", 0.0305, 0.6911, 0.7064], ["F", "4e", 0.0446, 0.6754, 0.5347], ["F", "4e", 0.3034, 0.5004, 0.403], ["F", "4e", 0.3119, 0.5549, 0.229], ["F", "4e", 0.3148, 0.1644, 0.2431], ["F", "4e", 0.3155, 0.1953, 0.0668], ["F", "4e", 0.3471, 0.5797, 0.0417], ["F", "4e", 0.3529, 0.6656, 0.8495], ["F", "4e", 0.3931, 0.6313, 0.6472]]}}, "notes_on_the_results": {"notes": ["The lowest orders that were compared lie within 1 meV per magnetic atom of each other, so in this method the crystal would order only below about 10 K, if at all, unless other pairs of spins couple more strongly.", "Through its 9 F, Sr1 shares a face with 1 Sr, edges with 4 Sr and 3 V, and corners with 2 Sr and 3 V. Through its 10 F, Sr2 shares faces with 1 Sr and 1 V, edges with 4 Sr and 2 V, and corners with 4 V. Through its 6 F, V1 shares a face with 1 Sr, edges with 2 Sr, and corners with 4 Sr and 2 V (V–F–V 135 to 153°). Through its 6 F, V2 shares edges with 3 Sr, and corners with 3 Sr and 2 V (V–F–V 135 to 153°).", "The relaxed crystal is itself among the listed phases, one from the Materials Project, and the Materials Project or the COD lists a sample in its space group.", "The magnetic order is undecided, since the lowest states are too close to rank with confidence.", "The gap depends on the order: in r²SCAN+U and on the same k-points, another state, with a net moment of 1.0 μB per formula unit, has a gap that is 0.06 eV narrower.", "Occupations of the d shells' natural orbitals, out of 1 for each spin, with U = 1 eV on V: V1, majority 0.99 × 2, 0.23, 0.17, 0.13 and minority 0.19, 0.16, 0.10, 0.07 × 2; V2, majority 0.99 × 2, 0.22, 0.18, 0.12 and minority 0.18, 0.16, 0.10, 0.07 × 2.", "The electrons with a U may settle in several states, and this is the lowest that a search found in this cell.", "The band gap is direct, at the zone-boundary point k = (0.5, 0.5, 0). The conduction bands are as low at the zone-boundary point k = (0, 0.5, 0), to within 0.01 eV. Here k is in the reciprocal axes of the conventional cell."]}, "run_times": {"relaxation_and_ground_state": ["The learned potential PET-OMat, first guess at the structure, which DFT may not use (56 atoms): 10 s on 4 vCPUs (Intel Xeon).", "r²SCAN+U single point, 59 runs: from 27 s (56 atoms, 18 k-points, light settings) to 3.8 min (56 atoms, 60 k-points, spin-polarised) on 16 vCPUs, summing to 60 min.", "r²SCAN+U single point, 4 runs (56 atoms, spin-polarised): from 43 s (8 k-points, light settings) to 3.5 min (60 k-points) on 4 vCPUs, summing to 8.4 min.", "r²SCAN+U search for the lowest filling of the orbitals (56 atoms, 4 k-points, spin-polarised, light settings): 63 s on one H100 GPU.", "r²SCAN+U search for the lowest filling of the orbitals (56 atoms, 4 k-points, spin-polarised, light settings): 96 s on 4 vCPUs (Intel Xeon 6975P-C).", "r²SCAN+U relaxation (56 atoms, 18 k-points, spin-polarised, 7 steps): 51 s on 16 vCPUs (AMD EPYC).", "r²SCAN+U single point with band energies, 2 runs (56 atoms, 60 k-points, spin-polarised): 3.2 min (bands at 68 k-points) and 4.5 min (bands at 61 k-points) on 16 vCPUs.", "Together these used 19 vCPU-hours and 63 s of an H100."]}}